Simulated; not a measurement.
{"formula": "CaSnF6", "space_group": "R-3", "property": "point defect", "of": {"defect": "Ca vacancy"}, "method": {"name": "r²SCAN supercell at one k-point, searched from several starting structures in PBEsol, corrected for its size, and set against HSE06's band edges", "program": "VASP 6.6.1, with our DFT code for the band edges and the permittivity, and pydefect 0.10.1 for the correction"}, "notes": ["Charges from +4 to −2 were calculated, in a supercell of 48 atoms whose images lie 10.0 Å apart. There, at one mean-value k-point, away from Γ, VASP relaxed 41 defect structures with PBEsol, and then, with r²SCAN, the best at each charge that the defect held. A relaxation stops, often at its first step in the second functional, once it is predicted to gain under 4 meV more in the first or 8 meV in the second, and that gain is counted. One that runs out of steps may have up to 50 meV left. The size correction (after Kumagai and Oba) uses a static permittivity of 4.6 to 4.9 by axis.", "Each charge's spin was chosen at a k-point that splits degenerate levels, and in PBEsol unless another came close there, so a higher one may be the true one. Only the nearest neighbours are listed, so longer bonds may be left out.", "The remaining notes are on the crystal's structure and ground state.", "The gap of a halide in r²SCAN is typically 25 to 35% too narrow, by our tests."], "caution": "Some of these results are doubtful; see the notes after them.", "values": {"stable_charges": null, "transition_levels": null, "formation_energy_with_fermi_level_at_valence_band_top_eV": null, "formation_energy_with_fermi_level_in_mid_gap_eV": null}, "structure": {"cell": {"a": 5.678, "c": 14.707}, "sites": [["Ca", "3a", 0, 0, 0], ["Sn", "3b", 0, 0, 0.5], ["F", "18f", 0.0237, 0.4214, 0.2442]], "relaxed_in": "r²SCAN", "starting_structure": "a calculated one from the Materials Project"}, "ground_state": {"method": "r²SCAN", "program": "our DFT code", "energy_above_hull_meV_per_atom": 0, "magnetic_order": "none"}, "notes_on_the_results": {"notes": ["The band edges are HSE06's, by our DFT code, 8.1 eV apart. Aligned by the mean electrostatic potential, HSE06's valence-band top lies 1.12 eV below r²SCAN's, and its conduction-band bottom 0.32 eV above r²SCAN's, whose gap is 6.71 eV with the supercell's settings. These values leave out spin–orbit coupling, which hardly changes the ground state's gap. Unless it is said below, a deep level stays put while those edges move, so its depth changes by that edge's shift.", "The defect's levels aren't settled, since at a charge of +3 and +1 a run didn't finish or didn't settle, and at a charge of +4 the whole cell rearranged. Started from the same rearrangement, the perfect supercell gains nothing that matters in PBEsol, so the rearrangement is the defect's own, and reaches too far for this cell.", "The study goes on without counting those runs of the defect, so none of the numbers below is settled. That leaves no calculated state at a charge of +4, though one there may be stable. It may lie far lower, so any formation energy below may be far too high, and any charge beyond those that were calculated is a guess. As the Fermi level rises through the gap, the defect's charge goes from +2 to −1, then −2. (+2/−1) isn't settled: at a charge of +1, a state that holds its electron may be missing. The charge of +2 may not be stable at all, since the state at a charge of 0 may lie lower. (−1/−2) lies 4.30 eV above the valence-band top and 3.85 eV below the conduction-band bottom: its hole traps itself on a single F (one with 1 Sn neighbour). That comes from the closed shell's own orbital, counted from the band edge, which avoids the self-interaction that spreads such a carrier. This level moves with that edge, so HSE06's shift is no part of its depth.", "At a charge of −2, its 6 nearest F (at first 2.25 Å away) move about 0.15 Å outwards. At a charge of +2, with four unpaired electrons and 96% of the atoms' spin on six F, one F atom nearby moves 2.0 Å, and then has 2 F at 1.93 Å, while one other F atom moves 2.0 Å. At a charge of −1 the defect has the trapped hole. 96% of its orbital is on one F. The F's bond to Sn, of 1.92 Å, lengthens by 0.32 Å.", "Formation energy, not settled: 1.68 eV with the Fermi level in mid-gap (2.39 eV at the valence-band top and −6.24 eV at the conduction-band bottom), under the conditions of growth that favour the defect most, with a chemical potential, counted from the element at 0 K, of −11.27 eV for Ca, in equilibrium with F₂ gas at 1000 K and 1 bar and solid SnF₄ from the Materials Project. Under the conditions that favour it least, it costs 5.12 eV more. Where the energy is below zero, the defect would form until it had moved the Fermi level.", "At a charge of −1 the defect can capture an electron from the conduction-band bottom, which frees 3.85 eV. Its luminescence isn't settled, since its levels aren't, so these numbers are only for information. The atoms then move, by 4.4 amu^½ Å in mass-weighted distance, and give 2.09 eV to phonons, so the emission peaks at 1.75 eV. Of that relaxation, 0.58 eV is the correction for the cell's size, mostly for the ions' polarisation beyond it. The motion and its forces are only those within the cell. By the forces that set off that motion, the phonons' mean energy is 41 meV, and so the Huang–Rhys factor is 51. That makes the band 0.69 eV wide at half its height in the cold, and 0.85 eV at 300 K. The two states' parabolas cross 0.37 eV up, which is the classical barrier to capture without light. Any error in HSE06's gap passes into these energies.", "At a charge of +4, +3, +2, +1 and 0 at least one starting structure didn't settle, or rearranged the whole cell, and is left out. At a charge of 0 or above, the vacancy's holes can bond the anions around it in many ways. So further starting structures brought those anions together, or moved one towards the empty site. The most promising new structures, if any, were also relaxed in r²SCAN, and count where it finds them clearly lower. A still lower one isn't ruled out.", "These further numbers aren't settled. States at a charge of +3, +1 and 0 aren't counted, since this method can't put a further, loosely held hole on the same footing as the trapped first one. A state at a charge of +4 isn't counted, since the whole cell rearranged. If they are counted, then by r²SCAN's own states, at +4, +3, +2, +1, 0, −1 and −2, without the trapped one, (+3/+2) lies 0.82 eV above the valence-band top, (+2/+1) lies 0.89 eV above the valence-band top, (+1/0) lies 1.92 eV above the valence-band top, (0/−1) lies 1.98 eV above the valence-band top and the uncounted state at a charge of +4 misses being stable by 10.27 eV. A carrier in a wide orbital is counted from its band edge there, and moves with it from r²SCAN to HSE06. The energy of so spread a hole depends on the cell. At its one k-point, the perfect crystal's highest filled level lies 0.01 eV below the valence-band top."], "on_the_method": {"known_error": "This sort of defect wasn't checked systematically, but donors' levels deeper than 0.1 eV were 0.4 eV from measured ones on average, and anion vacancies' 0.6 eV; formation energies were 0.5 eV off for Schottky and Frenkel pairs, nearly all in halides, and a like calculation of neutral oxygen vacancies was 0.8 eV off."}}, "run_times": {"this_property": ["Our DFT code, r²SCAN single point (8 atoms, 4×4×4 k-mesh): 5 s on 4 vCPUs (AMD EPYC).", "Our DFT code, HSE06 single point (8 atoms, 50 k-points): 15 s on 16 vCPUs (AMD EPYC).", "Our DFT code, r²SCAN single point with band energies (8 atoms, 5×5×5 k-mesh, bands at 4 k-points): 6 s on 4 vCPUs (AMD EPYC).", "Our DFT code, r²SCAN DFPT Γ-point phonons, permittivity and Born charges with their ground state (8 atoms, 4×4×4 k-mesh, further k-points of its own for the field's response): 10 s on 16 vCPUs (AMD EPYC).", "pydefect, finite-size charge corrections, 46 runs: 2 to 3 s each on 4 vCPUs, summing to 1.7 min.", "Its runs, timed or not, include those on the perfect crystal, and any on an element, but not those behind its hull of competing phases."]}}